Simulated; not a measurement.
{"series": "the dangling bonds of one stack, in a stack of amorphous HfO₂ on monolayer WSe₂", "what_changes": "its site", "about": "These values are gathered from the members' own records, and the series may have further members that aren't given here. A pair of members is compared in the methods that have both. The methods disagree on it if two put it in opposite orders, each by more than any stated margin, and it's otherwise too close to tell if one is within that margin. Signs are counted likewise. A percentage is null where the mean size is within the margin. Agreement between methods doesn't show that they're right.", "quantities": [{"quantity": "the level 0/−1, in eV over the valence edge of monolayer WSe₂", "methods_and_checks": ["Plane-wave PAW DFT, with waves that fade out about a cutoff of 510 eV and end at 561, the one k-point (¼, ¼, ¼) and 0.01 eV of Gaussian smearing. The meta-GGA r²SCAN and the screened hybrid HSE06 each relaxed all the atoms, at a fixed lattice. In this stack r²SCAN has rVV10 and HSE06 has D3(BJ), and the others have no dispersion. In the model that corrects for periodic images, the sheet has its bulk crystal's permittivities over one layer's spacing, and a further 0.6 Å of vacuum, with smoothed edges, parts it from the insulator on each side. That width was fitted to the far atoms' potentials in 58 charged states of such stacks with glasses, and in five with h-BN. Each cell is a periodic stack of 200 to 350 atoms or so, and a charge's images are corrected for in a model of layered dielectrics. Each charge has the lowest form that a search found near that site with the charge kept at the defect. Where a level lies outside the stack's gap, one of its charges is only metastable, and may lie several eV over a form that gives its carrier to the bands. A layer's band edges are calculated apart, in the same functional on a k-mesh, and lined up by the potential at its inner atoms. They are the bulk material's, and lack a thin layer's confinement, though a monolayer's are those of the lone sheet. A crystal's have r²SCAN's shift from spin–orbit coupling, which nothing else has, and a glass's lie in the tails of its bands. Against 10 measured levels of dangling bonds at Si and SiC under SiO₂, HSE06 was 0.58 eV off on average (28% of the gap). That failed our check, as it did no better between like cases than predicting no change. On Si its +1/0 levels were on average 0.31 eV too low (28%), and its 0/−1 levels 0.13 eV too high (12%). On SiC those of a C adatom over a second-layer C, which may not be the measured centre, were 2.01 eV too high (62%). Against 46 measured levels of main-group defects in bulk crystals, placed in the middle of such stacks' channels, HSE06 gave a value for 43, and was 0.13 eV off on average (7% of the gap). That missed our marks, but beat predicting no change between like cases. Against 24 measured levels of transition metals placed likewise, HSE06 was 0.18 eV off on average (13% of the gap). That passed our check. Against 9 measured levels in insulators, which are less surely assigned, HSE06 gave a value for 7, and was 0.54 eV off on average (8% of the insulator's calculated gap), mostly too low. That missed our marks, but beat predicting no change between like cases. Against 36 measured valence offsets at insulators, HSE06 was 0.73 eV off on average (36% of their size), mostly too low. That missed our marks, but beat predicting no change between like cases. HSE06's isotropic hyperfine couplings were a median of 22% from 9 measured ones. That missed our marks, but beat predicting no change between like cases."], "members": [{"member": "a dangling bond on O, backed by one Hf, 1.3 Å into the amorphous HfO₂ from interface 1, monolayer WSe₂ under amorphous HfO₂ (at H205)", "note": "In HSE06 these two charges are never the lowest together. In charge 0 the atoms ended in different forms in HSE06 and r²SCAN, so part of their difference is one of structure. In HSE06's charge +1 the whole sheet has slid along the film, as only so small a cell allows. That is in its energy. ", "HSE06": -0.04, "HISS": 0.18, "TASK": -0.43, "r²SCAN": -0.38}, {"member": "a dangling bond on O, backed by two Hf, 1.6 Å into the amorphous HfO₂ from interface 1, monolayer WSe₂ under amorphous HfO₂ (at H203)", "HSE06": -0.89, "HISS": -0.85, "TASK": -1.14}], "agreement": {"margin": 0.05, "HISS against HSE06": {"on_each_member's_sign": {"agree": 1, "disagree": 0, "too_close_to_tell": 1}, "on_each_pair's_order": {"agree": 1, "disagree": 0}, "mean_difference": 0.13, "mean_absolute_difference_as_percent_of_the_mean_size": 28.0, "mean_absolute_difference_in_changes_between_members_as_percent_of_their_mean_size": 21.2}, "TASK against HSE06": {"on_each_member's_sign": {"agree": 1, "disagree": 0, "too_close_to_tell": 1}, "on_each_pair's_order": {"agree": 1, "disagree": 0}, "mean_difference": -0.32, "mean_absolute_difference_as_percent_of_the_mean_size": 68.8, "mean_absolute_difference_in_changes_between_members_as_percent_of_their_mean_size": 16.5}}}, {"quantity": "the formation energy of charge 0, in eV, from the site with its H, with atoms exchanged with their elements", "methods_and_checks": ["Plane-wave PAW DFT, with waves that fade out about a cutoff of 510 eV and end at 561, the one k-point (¼, ¼, ¼) and 0.01 eV of Gaussian smearing. The meta-GGA r²SCAN and the screened hybrid HSE06 each relaxed all the atoms, at a fixed lattice. In this stack r²SCAN has rVV10 and HSE06 has D3(BJ), and the others have no dispersion. In the model that corrects for periodic images, the sheet has its bulk crystal's permittivities over one layer's spacing, and a further 0.6 Å of vacuum, with smoothed edges, parts it from the insulator on each side. That width was fitted to the far atoms' potentials in 58 charged states of such stacks with glasses, and in five with h-BN. Each cell is a periodic stack of 200 to 350 atoms or so, and a charge's images are corrected for in a model of layered dielectrics. Each charge has the lowest form that a search found near that site with the charge kept at the defect. Where a level lies outside the stack's gap, one of its charges is only metastable, and may lie several eV over a form that gives its carrier to the bands. A layer's band edges are calculated apart, in the same functional on a k-mesh, and lined up by the potential at its inner atoms. They are the bulk material's, and lack a thin layer's confinement, though a monolayer's are those of the lone sheet. A crystal's have r²SCAN's shift from spin–orbit coupling, which nothing else has, and a glass's lie in the tails of its bands. Against 10 measured levels of dangling bonds at Si and SiC under SiO₂, HSE06 was 0.58 eV off on average (28% of the gap). That failed our check, as it did no better between like cases than predicting no change. On Si its +1/0 levels were on average 0.31 eV too low (28%), and its 0/−1 levels 0.13 eV too high (12%). On SiC those of a C adatom over a second-layer C, which may not be the measured centre, were 2.01 eV too high (62%). Against 46 measured levels of main-group defects in bulk crystals, placed in the middle of such stacks' channels, HSE06 gave a value for 43, and was 0.13 eV off on average (7% of the gap). That missed our marks, but beat predicting no change between like cases. Against 24 measured levels of transition metals placed likewise, HSE06 was 0.18 eV off on average (13% of the gap). That passed our check. Against 9 measured levels in insulators, which are less surely assigned, HSE06 gave a value for 7, and was 0.54 eV off on average (8% of the insulator's calculated gap), mostly too low. That missed our marks, but beat predicting no change between like cases. Against 36 measured valence offsets at insulators, HSE06 was 0.73 eV off on average (36% of their size), mostly too low. That missed our marks, but beat predicting no change between like cases. HSE06's isotropic hyperfine couplings were a median of 22% from 9 measured ones. That missed our marks, but beat predicting no change between like cases."], "members": [{"member": "a dangling bond on O, backed by one Hf, 1.3 Å into the amorphous HfO₂ from interface 1, monolayer WSe₂ under amorphous HfO₂ (at H205)", "note": "In charge 0 the atoms ended in different forms in HSE06 and r²SCAN, so part of their difference is one of structure. In HSE06's charge +1 the whole sheet has slid along the film, as only so small a cell allows. That is in its energy. ", "HSE06": 3.15, "HISS": 3.11, "r²SCAN": 3.1}, {"member": "a dangling bond on O, backed by two Hf, 1.6 Å into the amorphous HfO₂ from interface 1, monolayer WSe₂ under amorphous HfO₂ (at H203)", "HSE06": 2.89, "HISS": 2.92}], "agreement": {"margin": 0.05, "all methods": {"on_each_member's_sign": {"agree": 2, "disagree": 0}, "on_each_pair's_order": {"agree": 1, "disagree": 0}}, "HISS against HSE06": {"on_each_member's_sign": {"agree": 2, "disagree": 0}, "on_each_pair's_order": {"agree": 1, "disagree": 0}, "mean_difference": -0.005, "mean_absolute_difference_as_percent_of_the_mean_size": 1.2, "mean_absolute_difference_in_changes_between_members_as_percent_of_their_mean_size": 26.9}}}, {"quantity": "the formation energy of charge −1, in eV, from the site with its H, with atoms exchanged with their elements and the Fermi level at the valence edge of monolayer WSe₂", "methods_and_checks": ["Plane-wave PAW DFT, with waves that fade out about a cutoff of 510 eV and end at 561, the one k-point (¼, ¼, ¼) and 0.01 eV of Gaussian smearing. The meta-GGA r²SCAN and the screened hybrid HSE06 each relaxed all the atoms, at a fixed lattice. In this stack r²SCAN has rVV10 and HSE06 has D3(BJ), and the others have no dispersion. In the model that corrects for periodic images, the sheet has its bulk crystal's permittivities over one layer's spacing, and a further 0.6 Å of vacuum, with smoothed edges, parts it from the insulator on each side. That width was fitted to the far atoms' potentials in 58 charged states of such stacks with glasses, and in five with h-BN. Each cell is a periodic stack of 200 to 350 atoms or so, and a charge's images are corrected for in a model of layered dielectrics. Each charge has the lowest form that a search found near that site with the charge kept at the defect. Where a level lies outside the stack's gap, one of its charges is only metastable, and may lie several eV over a form that gives its carrier to the bands. A layer's band edges are calculated apart, in the same functional on a k-mesh, and lined up by the potential at its inner atoms. They are the bulk material's, and lack a thin layer's confinement, though a monolayer's are those of the lone sheet. A crystal's have r²SCAN's shift from spin–orbit coupling, which nothing else has, and a glass's lie in the tails of its bands. Against 10 measured levels of dangling bonds at Si and SiC under SiO₂, HSE06 was 0.58 eV off on average (28% of the gap). That failed our check, as it did no better between like cases than predicting no change. On Si its +1/0 levels were on average 0.31 eV too low (28%), and its 0/−1 levels 0.13 eV too high (12%). On SiC those of a C adatom over a second-layer C, which may not be the measured centre, were 2.01 eV too high (62%). Against 46 measured levels of main-group defects in bulk crystals, placed in the middle of such stacks' channels, HSE06 gave a value for 43, and was 0.13 eV off on average (7% of the gap). That missed our marks, but beat predicting no change between like cases. Against 24 measured levels of transition metals placed likewise, HSE06 was 0.18 eV off on average (13% of the gap). That passed our check. Against 9 measured levels in insulators, which are less surely assigned, HSE06 gave a value for 7, and was 0.54 eV off on average (8% of the insulator's calculated gap), mostly too low. That missed our marks, but beat predicting no change between like cases. Against 36 measured valence offsets at insulators, HSE06 was 0.73 eV off on average (36% of their size), mostly too low. That missed our marks, but beat predicting no change between like cases. HSE06's isotropic hyperfine couplings were a median of 22% from 9 measured ones. That missed our marks, but beat predicting no change between like cases."], "members": [{"member": "a dangling bond on O, backed by one Hf, 1.3 Å into the amorphous HfO₂ from interface 1, monolayer WSe₂ under amorphous HfO₂ (at H205)", "note": "In charge 0 the atoms ended in different forms in HSE06 and r²SCAN, so part of their difference is one of structure. In HSE06's charge +1 the whole sheet has slid along the film, as only so small a cell allows. That is in its energy. ", "HSE06": 3.11, "HISS": 3.29, "r²SCAN": 2.72}, {"member": "a dangling bond on O, backed by two Hf, 1.5 Å into the amorphous HfO₂ from interface 1, monolayer WSe₂ under amorphous HfO₂ (at H204)", "HSE06": 1.72, "HISS": 1.79, "r²SCAN": 1.33}, {"member": "a dangling bond on O, backed by two Hf, 1.6 Å into the amorphous HfO₂ from interface 1, monolayer WSe₂ under amorphous HfO₂ (at H203)", "HSE06": 2.0, "HISS": 2.07, "r²SCAN": 1.63}], "agreement": {"margin": 0.05, "all methods": {"on_each_member's_sign": {"agree": 3, "disagree": 0}, "on_each_pair's_order": {"agree": 3, "disagree": 0}}, "HISS against HSE06": {"on_each_member's_sign": {"agree": 3, "disagree": 0}, "on_each_pair's_order": {"agree": 3, "disagree": 0}, "mean_difference": 0.107, "mean_absolute_difference_as_percent_of_the_mean_size": 4.7, "mean_absolute_difference_in_changes_between_members_as_percent_of_their_mean_size": 7.9}, "r²SCAN against HSE06": {"on_each_member's_sign": {"agree": 3, "disagree": 0}, "on_each_pair's_order": {"agree": 3, "disagree": 0}, "mean_difference": -0.383, "mean_absolute_difference_as_percent_of_the_mean_size": 16.8, "mean_absolute_difference_in_changes_between_members_as_percent_of_their_mean_size": 1.4}}}]}